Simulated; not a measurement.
{"formula": "BaLa3Mn4O12", "space_group": "Im-3m", "property": "optical response and colour of a metal", "method": {"name": "r²SCAN+U (U = 1.7 eV on Mn)", "program": "dft", "known_error": "In our tests on 21 metals, its reflectance near 633 nm missed the measured one by 4 percentage points in the median, but by 19 to 28 in copper, TiN and AuAl₂, and in an earlier test by 38 in VN."}, "notes": ["The spectrum is that of independent particles, without local fields or spin–orbit coupling. The free electrons' damping isn't calculated, but taken as 0.1 eV. The transitions between bands are smeared by 0.1 eV, and their lifetimes, which would smooth peaks and dips, are left out.", "A reflectance is a flat surface's at normal incidence, and the colour is that of its mirror reflection in daylight. They and ε are means over polarisations. The film is free-standing and has that mean ε, and the sunlight is AM1.5G. The sphere is far smaller than the wavelength, and a value for a range is a mean over photon energy. The dip is the lowest clear local minimum from 390 to 750 nm, and its place is only rough.", "These are the figures of the magnetic order that is given, and can change much with that order. The plasma energy and colour can be far off if the moments are false. r²SCAN+U misplaces the f levels of La, so the transitions from or to them are unreliable.", "The lowest plasmon is taken as the first energy at which ε₁ rises through zero with an ε₂ under 2, or under 5 if that zero is sharp. The strongest peak of energy loss can lie far higher. Over 8 eV ε₁ often grazes zero, so the plasmon can be many eV wide, and another zero could have counted. Its energy hasn't been tested against measurement.", "The remaining notes are on the crystal's structure and ground state.", "r²SCAN+U can choose the wrong magnetic order, or give one to a crystal that really has none."], "caution": "The crystal's structure or ground state is in some doubt; see the notes after the results.", "values": {"unscreened_plasma_energy_of_free_electrons_eV": 3.35, "lowest_plasmon_eV": 12.36, "interband_onset_eV": null, "reflectance_percent": {"450 nm": 6, "550 nm": 16, "633 nm": 23, "650 nm": 24}, "permittivity_at_633_nm": {"ε1": 0.53, "ε2": 3.5}, "dip_in_reflectance": {"wavelength_nm": 490, "reflectance_percent": 4}, "interband_ε2": {"0.5 eV": 3.6, "0.75 eV": 2.9, "1 eV": 2.9, "1.25 eV": 3.3, "1.5 eV": 4.1, "2 eV": 3.2, "3 eV": 0.6, "5 eV": 3.4}, "colour_CIELAB": {"L*": 46, "a*": 13, "b*": 28, "C*": 31}, "sunlight_absorbed_by_an_opaque_piece_percent": 69, "daylight_through_a_10_nm_film_percent": 79, "absorption_of_a_small_sphere_in_water_um2_per_um3": {"400 to 700 nm": 15, "700 to 1350 nm": 23}, "mean_interband_ε2_from_800_to_2500_nm": 3.2}, "structure": {"cell": {"a": 7.813}, "sites": [["Ba", "2a", 0, 0, 0], ["La", "6b", 0, 0.5, 0.5], ["Mn", "8c", 0.25, 0.25, 0.25], ["O", "24h", 0, 0.2563, 0.2563]], "relaxed_in": "r²SCAN+U (U = 1.7 eV on Mn)", "starting_structure": "a calculated one from the Alexandria database"}, "ground_state": {"method": "r²SCAN+U", "program": "dft", "energy_above_hull_meV_per_atom": 7, "magnetic_order": "ferromagnetic"}, "notes_on_the_results": {"notes": ["The mean ε₁ first rises through zero at 1.36 eV, but with an ε₂ of 4.1 that is too damped to count as a plasmon. With such a loss a zero counts only if its width is under a fifth of its energy, and this one's width is 1.12 eV. The lowest zero that is sharp, or has little loss, is the plasmon at 12.36 eV.", "Up to 8 eV, the mean ε₂ of the transitions between bands has local peaks of 4.3 at 1.6 eV, 0.88 at 3.3 eV and 6.4 at 5.7 eV. It is already over 1 at 0.3 eV, the lowest energy that is looked at, so no onset is given. But it falls under 1 higher up. Counting only energies below 5 eV, it stays there longest from 2.48 eV, and that stretch ends at 4.47 eV. A clear window, in which it stays under 1 just above the plasmon, is looked for only where the plasmon lies under 5 eV.", "Between 0.5 and 5 eV, a small sphere of it in water absorbs with its most prominent peak at 1.10 eV, where its cross-section for each volume is 30 μm² per μm³ and ε is −3.1 + 3.8i. The sphere's plasmon needs ε₁ near −3.5 and a small ε₂.", "The remaining notes are on the crystal's structure and ground state.", "The crystal lies 7 meV per atom above another structure of this formula, one from the Materials Project in space group R-3c.", "The Mn ions lie on a symmetry axis and, by a rough count from the net moment, may have their d level partly filled, and no run started from a Jahn–Teller distortion that alternates from ion to ion. So r²SCAN+U could have missed a gap that needs such a distortion, or an order of the orbitals or charges.", "The crystal comes out as a metal with its U, which suits insulators: a U favours moments, and an order of charges or orbitals that would open a gap can be missed."]}, "run_times": {"this_property": ["r²SCAN+U single point with independent-particle optics (20 atoms, 8×8×8 k-mesh, 235 bands, k·p interpolation between the k-points, spin-polarised): 54 s on 16 vCPUs (AMD EPYC)."]}}